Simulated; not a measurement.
{"formula": "C12H13NOS", "space_group": "P2_1", "property": "band gap under pressure", "method": {"name": "r²SCAN+rVV10, from cells of slightly less and more volume with the shape and atoms relaxed, at 0 K", "program": "dft", "known_error": "In our tests of r²SCAN on nine mostly stiff crystals without moments, the gap's dE/d ln V was on average 1.0 eV from the measured one and its dE/dP 7 meV per GPa, though a soft crystal's error per GPa can be many times that."}, "notes": ["Its molecules, chains or layers are only weakly bound to one another, so the modulus, and any slope per GPa, is rough.", "The remaining notes are on the crystal's structure and ground state.", "In a crystal of molecules, the gap in r²SCAN+rVV10 was typically 35 to 45% narrower than by G₀W₀ in our tests."], "caution": "Some of these results are doubtful; see the notes after them.", "values": {"gap_slope_with_pressure_meV_per_GPa": -41.2, "gap_slope_with_log_volume_eV": 0.41, "least_direct_gap_slope_with_log_volume_eV": 0.58, "hydrostatic_bulk_modulus_GPa": 10.0}, "structure": {"cell": {"a": 8.204, "b": 6.132, "c": 10.716, "beta": 102.77}, "sites": [["C", "2a", 0.0385, 0, 0.257], ["C", "2a", 0.0494, 0.7993, 0.1979], ["C", "2a", 0.0743, 0.2547, 0.9115], ["C", "2a", 0.0871, 0.6498, 0.7899], ["C", "2a", 0.0976, 0.0335, 0.4927], ["C", "2a", 0.1841, 0.638, 0.2493], ["C", "2a", 0.2017, 0.4021, 0.9581], ["C", "2a", 0.2094, 0.6037, 0.8992], ["C", "2a", 0.2468, 0.0761, 0.5989], ["C", "2a", 0.3129, 0.117, 0.3922], ["C", "2a", 0.3422, 0.7666, 0.9539], ["C", "2a", 0.3767, 0.1683, 0.5317], ["H", "2a", 0.0703, 0.1004, 0.9603], ["H", "2a", 0.088, 0.8029, 0.7395], ["H", "2a", 0.155, 0.4803, 0.2034], ["H", "2a", 0.1985, 0.6154, 0.3523], ["H", "2a", 0.2133, 0.1831, 0.6706], ["H", "2a", 0.2882, -0.0815, 0.6431], ["H", "2a", 0.3043, 0.6921, 0.2321], ["H", "2a", 0.2953, 0.3599, 0.043], ["H", "2a", 0.3071, 0.8621, 1.0304], ["H", "2a", 0.385, 0.3458, 0.5423], ["H", "2a", 0.3633, 0.8814, 0.8812], ["H", "2a", 0.4603, 0.6858, -0.0046], ["H", "2a", 0.502, 0.103, 0.5664], ["O", "2a", 0.0433, 0.4856, 0.5018], ["N", "2a", 0.1511, 0.0497, 0.3759], ["S", "2a", 0.4186, 0.1413, 0.2793]], "relaxed_in": "r²SCAN+rVV10", "starting_structure": "a measured one from the Crystallography Open Database"}, "ground_state": {"method": "r²SCAN+rVV10", "program": "dft", "energy_above_hull_meV_per_atom": 144, "band_gap_eV": 2.92, "magnetic_order": "none"}, "notes_on_the_results": {"notes": ["With 2% less and more volume (steps of 0.02 in ln V), and the shape and atoms relaxed, the pressure changes by +0.22 and −0.18 GPa, which is a bulk modulus of 10.0 GPa. Each 1% of volume changes a by 0.19%, b by 0.56% and c by 0.30%, and the angles too.", "The r²SCAN+rVV10 gap changes by −9 meV when squeezed and by +8 meV when stretched, so dE/d ln V is 0.41 eV and dE/dP is −41.2 meV per GPa.", "The least direct gap changes by −13 meV when squeezed and by +10 meV when stretched, so its dE/d ln V is 0.58 eV and its dE/dP is −57.9 meV per GPa.", "A slope of under 1 eV in the volume is within the method's error, so even its sign is unsure.", "The remaining notes are on the crystal's structure and ground state.", "Its volume ends 10% smaller and its cell's b ends 7% shorter than in the measured structure from which it began. The calculation leaves out thermal and zero-point expansion."]}, "run_times": {"this_property": ["r²SCAN+rVV10 relaxation in a fixed cell, 9 runs (56 atoms, 72 k-points): from 39 s (1 step) to 2.5 min (11 steps) on 16 vCPUs, summing to 12 min.", "r²SCAN+rVV10 single point with band energies, 3 runs (56 atoms, bands at 39 k-points): from 10 s to 28 s (both of those: 24 k-points) on 16 vCPUs, summing to 61 s.", "Together these used 3.5 vCPU-hours."]}}